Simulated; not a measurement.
{"formula": "YPt5Al2", "space_group": "I4/mmm", "property": "vacancy", "of": {"defect": "Pt vacancy", "site": ["Pt", "2b", 0, 0, 0.5], "charge": 0}, "method": {"name": "r²SCAN supercell, relaxed in a fixed cell", "program": "dft", "known_error": "In 25 pure metals the vacancy's energy was 0.3 eV from the measured one on average and up to 1.1 eV off; no alloy or metallic compound was checked, and of magnetic compounds only two oxides, whose O vacancies were 0.3 and 0.9 eV too high."}, "notes": ["It is in a supercell of 72 atoms that repeats every 11.5 Å.", "In the compound the chemical potential of Pt is at most its element's, and wherever it is lower, the vacancy costs less by as much.", "An element's sites are numbered in the order in which the structure lists them.", "The values leave out spin–orbit coupling."], "structure": {"cell": {"a": 4.092, "c": 15.086}, "sites": [["Y", "2a", 0, 0, 0], ["Pt", "2b", 0, 0, 0.5], ["Pt", "8g", 0, 0.5, 0.1443], ["Al", "4e", 0, 0, 0.2522]], "relaxed_in": "r²SCAN", "starting_structure": "a calculated one from the Materials Cloud three-dimensional crystals database, as copied in the data set Massive Atomic Diversity"}, "values": {"formation_energy_with_its_atom_put_in_its_element_eV": 1.16, "the_same_with_no_atom_moved_eV": 1.27, "element_as": "fcc Pt (space group Fm-3m)", "change_of_net_moment_muB": 0.0}, "ground_state": {"method": "r²SCAN", "program": "dft", "energy_above_hull_meV_per_atom": 0, "magnetic_order": "none"}, "notes_on_the_results": {"notes": ["Of the sites that DFT relaxed, the cheapest is Pt1.", "Relaxing moves the nearest atoms: 4 Y by 0.08 Å inwards; 8 Pt by 0.03 Å outwards.", "A learned potential (PET-OMat) gave DFT its first guesses, and found no other low minimum by pushing the atoms around this vacancy. Also relaxed: Pt2, 0.70 eV higher (its largest move is Y's 0.12 Å). That comparison is only on the relaxation's coarser k-points."]}, "run_times": {"this_property": ["The learned potential PET-OMat, relaxations of a supercell with a vacancy (71 atoms, 2 defect positions): 44 s on 16 vCPUs (AMD EPYC).", "r²SCAN relaxation in a fixed cell, 3 runs (16 k-points, 4 steps): from 24 s (72 atoms) to 48 s (71 atoms) on 16 vCPUs (AMD EPYC), summing to 99 s.", "r²SCAN single point, 7 runs (71 atoms): from 21 s (16 k-points) to 67 s (5×5×5 k-mesh) on 16 vCPUs (AMD EPYC), summing to 5.2 min.", "r²SCAN single point, 2 runs (8 atoms): 8 s (144 k-points) and 16 s (1,125 k-points) on 4 vCPUs (AMD EPYC).", "Together these used 2.1 vCPU-hours.", "Its runs, timed or not, include those on the perfect crystal, but not any shared ones behind its element's energy."]}}